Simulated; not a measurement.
{"series": "Fluorite oxides with 2 Si on cation sites and 2 uncompensated anion vacancies, in a cell of 32 formula units, stress-free", "what_changes": "the host", "about": "These values are gathered from the members' own records, and the series may have further members that aren't given here. A pair of members is compared in the methods that have both. The methods disagree on it if two put it in opposite orders, each by more than any stated margin, and it's otherwise too close to tell if one is within that margin. Signs are counted likewise. A percentage is null where the mean size is within the margin. Agreement between methods doesn't show that they're right.", "quantities": [{"quantity": "the monoclinic (P2₁/c) phase's energy over the polar phase's, in meV per formula unit", "methods_and_checks": ["DFT, from structures that the learned potential PET-MAD proposed. Each semilocal functional has its own relaxations, and any other method is a single point on those of r²SCAN+rVV10. The nearest checks against measurements follow, for r²SCAN+rVV10. The tetragonal phase's energy over the monoclinic's at 0 K, against the heats of that change in hot HfO2 and ZrO2: 28% too high on 2 values (mark 30%); the change is 98% off. This missed our marks. Whether the dopants with which one lab found a high remanent polarisation (Y, La, Sr, Ba, Nd, Sm and Er) favour polar over monoclinic HfO2, at 6.25%, more than those with a low one (Al, Ga, In, Mg, Co and Ni): 42 of 42 pairs go the right way. This met our marks. The order within either group wasn't tested. Which way HfO2's phases move with more Y, Sr, Ba, Mg or Ce, against experiment: 5 of 6 go the right way. This met our marks. The wrong one is Mg's."], "members": [{"member": "Hf0.5Zr0.5O2", "note": "Its own record lists a doubt. The cell that is listed as the polar phase is strongly distorted, and lies 25% of the way to the tetragonal phase.", "r²SCAN": -39.4, "PBEsol": -39.6, "LDA": -29.8, "HSE06": -49.2}, {"member": "HfO2", "r²SCAN+rVV10": -58.8, "r²SCAN": -79.8, "PBEsol": -75.8, "LDA": -59.0, "HSE06": -90.4}, {"member": "ZrO2", "r²SCAN+rVV10": -17.6, "r²SCAN": -36.1, "PBEsol": -34.1, "LDA": -18.0, "HSE06": -50.8}]}, {"quantity": "the tetragonal (P4₂/nmc) phase's energy over the polar phase's, in meV per formula unit", "methods_and_checks": ["DFT, from structures that the learned potential PET-MAD proposed. Each semilocal functional has its own relaxations, and any other method is a single point on those of r²SCAN+rVV10. The nearest checks against measurements follow, for r²SCAN+rVV10. The tetragonal phase's energy over the monoclinic's at 0 K, against the heats of that change in hot HfO2 and ZrO2: 28% too high on 2 values (mark 30%); the change is 98% off. This missed our marks. Whether the dopants with which one lab found a high remanent polarisation (Y, La, Sr, Ba, Nd, Sm and Er) favour polar over monoclinic HfO2, at 6.25%, more than those with a low one (Al, Ga, In, Mg, Co and Ni): 42 of 42 pairs go the right way. This met our marks. The order within either group wasn't tested. Which way HfO2's phases move with more Y, Sr, Ba, Mg or Ce, against experiment: 5 of 6 go the right way. This met our marks. The wrong one is Mg's."], "members": [{"member": "Hf0.5Zr0.5O2", "note": "Its own record lists a doubt. The cell that is listed as the polar phase is strongly distorted, and lies 25% of the way to the tetragonal phase. The cell that is listed as tetragonal is so only on average. It has distorted with the cell's own period, and only 58% of the Hf and Zr that could have eight bonds keep them. An undistorted tetragonal phase would lie higher.", "r²SCAN": -5.9, "PBEsol": -2.1, "LDA": -9.9, "HSE06": -5.4}, {"member": "HfO2", "r²SCAN+rVV10": 6.0, "r²SCAN": 4.1, "PBEsol": 11.7, "LDA": 11.4, "HSE06": -0.9}, {"member": "ZrO2", "r²SCAN+rVV10": -27.0, "r²SCAN": -22.1, "PBEsol": -17.3, "LDA": -34.0, "HSE06": -20.1}]}, {"quantity": "the polar phase's gap, in eV", "methods_and_checks": ["DFT, from structures that the learned potential PET-MAD proposed. Each semilocal functional has its own relaxations, and any other method is a single point on those of r²SCAN+rVV10. The gap counts a defect's level. The nearest checks against measurements follow. The HSE06 gap, against a film of Hf0.5Zr0.5O2: 6% too high on 1 value (mark 10%). This met our marks."], "members": [{"member": "Hf0.5Zr0.5O2", "note": "Its own record lists a doubt. The cell that is listed as the polar phase is strongly distorted, and lies 25% of the way to the tetragonal phase.", "r²SCAN+rVV10": 1.58, "r²SCAN": 1.59, "PBEsol": 1.29, "LDA": 1.22, "HSE06": 2.2}, {"member": "HfO2", "r²SCAN+rVV10": 1.62, "r²SCAN": 1.65, "PBEsol": 1.23, "LDA": 1.13, "HSE06": 2.28}, {"member": "ZrO2", "r²SCAN+rVV10": 1.39, "r²SCAN": 1.42, "PBEsol": 1.06, "LDA": 0.99, "HSE06": 2.03}], "agreement": {"margin": 0.03, "all methods": {"on_each_member's_sign": {"agree": 3, "disagree": 0}, "on_each_pair's_order": {"agree": 2, "disagree": 1}}, "r²SCAN against r²SCAN+rVV10": {"on_each_member's_sign": {"agree": 3, "disagree": 0}, "on_each_pair's_order": {"agree": 3, "disagree": 0}, "mean_difference": 0.0233, "mean_absolute_difference_as_percent_of_the_mean_size": 1.5, "mean_absolute_difference_in_changes_between_members_as_percent_of_their_mean_size": 8.7}, "PBEsol against r²SCAN+rVV10": {"on_each_member's_sign": {"agree": 3, "disagree": 0}, "on_each_pair's_order": {"agree": 2, "disagree": 1}, "mean_difference": -0.337, "mean_absolute_difference_as_percent_of_the_mean_size": 22.0, "mean_absolute_difference_in_changes_between_members_as_percent_of_their_mean_size": 43.5}, "LDA against r²SCAN+rVV10": {"on_each_member's_sign": {"agree": 3, "disagree": 0}, "on_each_pair's_order": {"agree": 2, "disagree": 1}, "mean_difference": -0.417, "mean_absolute_difference_as_percent_of_the_mean_size": 27.2, "mean_absolute_difference_in_changes_between_members_as_percent_of_their_mean_size": 56.5}, "HSE06 against r²SCAN+rVV10": {"on_each_member's_sign": {"agree": 3, "disagree": 0}, "on_each_pair's_order": {"agree": 3, "disagree": 0}, "mean_difference": 0.64, "mean_absolute_difference_as_percent_of_the_mean_size": 41.8, "mean_absolute_difference_in_changes_between_members_as_percent_of_their_mean_size": 17.4}}}, {"quantity": "the barrier to uniform reversal by the tetragonal structure, in meV per formula unit", "methods_and_checks": ["DFT, from structures that the learned potential PET-MAD proposed. Each semilocal functional has its own relaxations, and any other method is a single point on those of r²SCAN+rVV10. A barrier is its top over the starting state, so it leaves out the larger climb from any lower structure on the way. Barriers have no measured values. The nearest checks against measurements follow, for r²SCAN+rVV10. The steepest slope of a uniform reversal's energy against its polarisation, on the route where it's least, against the coercive fields along c of (111) HfO2 films with Ce, Y or Zr: 7.7 times as large on 5 values (mark 50%). This missed our marks. Films switch by nuclei and moving walls."], "members": [{"member": "Hf0.5Zr0.5O2", "note": "Its own record lists a doubt. The cell that is listed as the polar phase is strongly distorted, and lies 25% of the way to the tetragonal phase.", "r²SCAN": 54.1, "PBEsol": 53.2, "LDA": 56.8, "HSE06": 54.5}, {"member": "HfO2", "r²SCAN+rVV10": 65.6, "r²SCAN": 58.1, "PBEsol": 69.3, "LDA": 76.8, "HSE06": 56.7}, {"member": "ZrO2", "note": "No value, as the reversed state relaxed to a structure nearer to the tetragonal phase."}]}, {"quantity": "the barrier to uniform reversal across the cation planes, in meV per formula unit", "methods_and_checks": ["DFT, from structures that the learned potential PET-MAD proposed. Each semilocal functional has its own relaxations, and any other method is a single point on those of r²SCAN+rVV10. A barrier is its top over the starting state, so it leaves out the larger climb from any lower structure on the way. Barriers have no measured values. The nearest checks against measurements follow, for r²SCAN+rVV10. The steepest slope of a uniform reversal's energy against its polarisation, on the route where it's least, against the coercive fields along c of (111) HfO2 films with Ce, Y or Zr: 7.7 times as large on 5 values (mark 50%). This missed our marks. Films switch by nuclei and moving walls."], "members": [{"member": "Hf0.5Zr0.5O2", "note": "Its own record lists a doubt. The cell that is listed as the polar phase is strongly distorted, and lies 25% of the way to the tetragonal phase.", "r²SCAN": 199.3, "PBEsol": 184.2, "LDA": 181.3, "HSE06": 213.7}, {"member": "HfO2", "r²SCAN+rVV10": 192.5, "r²SCAN": 202.6, "PBEsol": 185.2, "LDA": 183.8, "HSE06": 216.8}, {"member": "ZrO2", "r²SCAN+rVV10": 177.8, "r²SCAN": 185.1, "PBEsol": 177.1, "LDA": 173.6, "HSE06": 201.7}]}, {"quantity": "the polarisation that reverses by the tetragonal structure, in μC/cm²", "methods_and_checks": ["DFT, from structures that the learned potential PET-MAD proposed. Each semilocal functional has its own relaxations, and any other method is a single point on those of r²SCAN+rVV10. The nearest checks against measurements follow, for r²SCAN+rVV10. The polarisation by the tetragonal route, against spontaneous ones inferred from Y-doped HfO2 films: 12% off on 3 values (mark 20%). This met our marks. That polarisation, against √3 times the remanent one of (111) HfO2 films with Ce, Y or Zr: 2.1 times as large on 5 values (mark 20%); the changes are 46% off; 2 of 2 go the right way. This missed our marks. A remanent value counts only the part of a film that is polar and switches."], "members": [{"member": "Hf0.5Zr0.5O2", "note": "Its own record lists a doubt. The cell that is listed as the polar phase is strongly distorted, and lies 25% of the way to the tetragonal phase.", "r²SCAN": 37.2, "PBEsol": 40.6, "LDA": 43.1}, {"member": "HfO2", "r²SCAN+rVV10": 46.4, "r²SCAN": 44.2, "PBEsol": 47.2, "LDA": 50.0}, {"member": "ZrO2", "note": "No value, as the reversed state relaxed to a structure nearer to the tetragonal phase."}]}, {"quantity": "the polarisation that reverses across the cation planes, in μC/cm²", "methods_and_checks": ["DFT, from structures that the learned potential PET-MAD proposed. Each semilocal functional has its own relaxations, and any other method is a single point on those of r²SCAN+rVV10. The nearest checks against measurements follow, for r²SCAN+rVV10. The polarisation by the tetragonal route, against spontaneous ones inferred from Y-doped HfO2 films: 12% off on 3 values (mark 20%). This met our marks. That polarisation, against √3 times the remanent one of (111) HfO2 films with Ce, Y or Zr: 2.1 times as large on 5 values (mark 20%); the changes are 46% off; 2 of 2 go the right way. This missed our marks. A remanent value counts only the part of a film that is polar and switches."], "members": [{"member": "Hf0.5Zr0.5O2", "note": "Its own record lists a doubt. The cell that is listed as the polar phase is strongly distorted, and lies 25% of the way to the tetragonal phase.", "r²SCAN": 80.1, "PBEsol": 77.2, "LDA": 77.0}, {"member": "HfO2", "r²SCAN+rVV10": 77.7, "r²SCAN": 79.3, "PBEsol": 77.4, "LDA": 76.7}, {"member": "ZrO2", "r²SCAN+rVV10": 75.5, "r²SCAN": 76.9, "PBEsol": 74.4, "LDA": 74.4}]}]}